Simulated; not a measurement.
{"material": "amorphous La₀.₇Ba₀.₃O₁.₃₅ on Si", "family": "amorphous insulators on silicon, germanium and other cubic channels", "design": {"channel": "Si", "host": "La", "guest": "Ba", "share": 0.3, "nitrogen": 0}, "what": "one periodic stack of partly crystallised La₀.₇Ba₀.₃O₁.₃₅ and Si(001), with two interfaces", "formula": "Ba13La30O74Si88", "method": "A stack is periodic, with two abrupt interfaces on Si(001), and has no native oxide, interlayer, hydrogen or fixed charge. The insulator has just enough extra anions to take the electrons of the faces' cut bonds. The insulator was melted and quenched between the faces by the learned potential PET-MAD, with every mass set to 25 u, under restraints that keep the channel whole, its back bonds free of anions, the anions apart and the film unpolarised. Then r²SCAN relaxed it for up to about eight steps at one k-point, with the channel's inner planes held, and lined up the two sides by the potentials at their atoms. The insulator's edges are medians over 6 cells of the glass alone, which PET-MAD quenched and r²SCAN relaxed. They are from PBE0 with 1/ε∞ of exact exchange, in one snapshot of PET-MAD's zero-point and 300 K vibrations. The channel's edges are HSE06's at r²SCAN's lattice, with the valence edge raised as spin–orbit coupling raises r²SCAN's. The code is our DFT code, but for the channel's lattice and spin–orbit shift and the glass's ε∞, which are VASP's.", "check_against_measurements": {"summary": "This method failed its check, against internal photoemission from one group on 12 channels and photoemission from seven groups on silicon. Between channels, a change in the insulator's conduction edge over the channel's valence edge was 0.68 eV off (root mean square), where 0.5 was allowed and predicting no change gives 0.70. A change of insulator was 0.69 eV off for electrons, against 0.64, and 0.87 for holes, against 0.92. Without silica, both were about twice as far off as predicting no change. Against internal photoemission, the conduction edges of insulators other than silica lay 0.5 eV too low on silicon, on average, and 0.5 eV too high on germanium. Barriers for holes were 0.7 eV too high on average, and Al₂O₃'s and HfO₂'s on silicon 0.9 to 2.3 eV too high. Nine of the alloy channels weren't compared, SiGe among them. The channel's gap, which the barrier for electrons subtracts, is unchecked, as are the density, the permittivity and the bonds.", "properties": {}}, "caveats": ["The potential feels no long-range field, and it sets where the ions near the interface end up, and so the interface's dipole. Melting eight pairs again in r²SCAN moved their mean barriers by up to 0.7 eV, and the standard errors leave that out.", "A stack has a gap if r²SCAN gives it over 0.3 eV at its one k-point. The others are averaged in, and the mean is unsound if they are the majority.", "By our own rule, a cell is partly crystallised if its cations' strongest Bragg peak is over half a perfect crystal's. Glassy ones have 0.15 to 0.4 of it, and some lie between.", "The hybrid's gaps of these glasses can miss those of real films by about 2 eV either way. Silica's is 9.9 eV against a measured 8.9 (Afanas'ev and Stesmans, 2000)."], "against_photoemission": "This very pair wasn't compared. In the check's AlLaO₃ on Si, the insulator's conduction edge over the channel's valence edge is within 0.1 eV of one group's measured value, and the barrier for holes is 0.36 eV above what follows from that group's gap of the insulator. In the check's LaLuO₃ on Si, the insulator's conduction edge over the channel's valence edge is 0.12 eV below one group's measured value, and the barrier for holes is 0.21 eV above what follows from that group's gap of the insulator. In the check's LaScO₃ on Si, the insulator's conduction edge over the channel's valence edge is 0.18 eV below one group's measured value, and the barrier for holes is within 0.1 eV of what follows from that group's gap of the insulator. This design may miss by another amount.", "this_stack": {"electron_barrier_ev": 1.346, "hole_barrier_ev": 2.195, "r2scan_gap_at_one_k_point_ev": 1.232}, "mean_of_all_stacks": {"electron_barrier_ev": 1.334, "hole_barrier_ev": 2.207, "percent_with_a_gap": 90.0}, "partly_crystallised": true, "strongest_bragg_peak_of_the_cations": 0.55, "mean_atom_of_the_channel_faces": {"bonds_to_insulator_anions": 2.0, "bonds_to_insulator_cations": 0.0, "bonds_along_the_face": 0.0, "share_with_under_four_bonds": 0.0}, "largest_force_left_ev_angstrom": 0.143, "quench_ps": 13.8, "structure_from_learned_potential": {"lattice_angstrom": [[10.88, 0.0, 0.0], [0.0, 10.88, 0.0], [0.0, 0.0, 34.458]], "sites_fractional": [["Si", 0.0096, 0.0217, 0.3959], ["Si", 0.2293, 0.2257, 0.3959], ["Si", 0.977, 0.4743, 0.3983], ["Si", 0.2641, 0.777, 0.3958], ["Si", 0.4898, 0.9717, 0.39], ["Si", 0.7685, 0.2648, 0.3939], ["Si", 0.5254, 0.5189, 0.391], ["Si", 0.7361, 0.7263, 0.3959], ["Si", 0.125, 0.374, 0.3575], ["Si", 0.3764, 0.1235, 0.3561], ["Si", 0.1194, 0.8778, 0.3571], ["Si", 0.3716, 0.6277, 0.3565], ["Si", 0.6308, 0.3753, 0.3536], ["Si", 0.875, 0.1259, 0.3542], ["Si", 0.6319, 0.865, 0.3536], ["Si", 0.8765, 0.6182, 0.3571], ["Si", 0.0013, 0.2516, 0.3156], ["Si", 0.248, 0.9994, 0.3163], ["Si", 0.9988, 0.7484, 0.3174], ["Si", 0.2491, 0.4993, 0.3171], ["Si", 0.4998, 0.2501, 0.3162], ["Si", 0.7505, 0.9994, 0.3157], ["Si", 0.4985, 0.7473, 0.3152], ["Si", 0.753, 0.5012, 0.3148], ["Si", 0.125, 0.125, 0.2763], ["Si", 0.375, 0.375, 0.2763], ["Si", 0.125, 0.625, 0.2763], ["Si", 0.375, 0.875, 0.2763], ["Si", 0.625, 0.125, 0.2763], ["Si", 0.875, 0.375, 0.2763], ["Si", 0.625, 0.625, 0.2763], ["Si", 0.875, 0.875, 0.2763], ["Si", 0.0, 0.0, 0.2368], ["Si", 0.25, 0.25, 0.2368], ["Si", 0.0, 0.5, 0.2368], ["Si", 0.25, 0.75, 0.2368], ["Si", 0.5, 0.0, 0.2368], ["Si", 0.75, 0.25, 0.2368], ["Si", 0.5, 0.5, 0.2368], ["Si", 0.75, 0.75, 0.2368], ["Si", 0.125, 0.375, 0.1973], ["Si", 0.375, 0.125, 0.1973], ["Si", 0.125, 0.875, 0.1973], ["Si", 0.375, 0.625, 0.1973], ["Si", 0.625, 0.375, 0.1973], ["Si", 0.875, 0.125, 0.1973], ["Si", 0.625, 0.875, 0.1973], ["Si", 0.875, 0.625, 0.1973], ["Si", 0.0, 0.25, 0.1579], ["Si", 0.25, 0.0, 0.1579], ["Si", 0.0, 0.75, 0.1579], ["Si", 0.25, 0.5, 0.1579], ["Si", 0.5, 0.25, 0.1579], ["Si", 0.75, 0.0, 0.1579], ["Si", 0.5, 0.75, 0.1579], ["Si", 0.75, 0.5, 0.1579], ["Si", 0.125, 0.125, 0.1184], ["Si", 0.375, 0.375, 0.1184], ["Si", 0.125, 0.625, 0.1184], ["Si", 0.375, 0.875, 0.1184], ["Si", 0.625, 0.125, 0.1184], ["Si", 0.875, 0.375, 0.1184], ["Si", 0.625, 0.625, 0.1184], ["Si", 0.875, 0.875, 0.1184], ["Si", 0.9989, 0.0026, 0.0785], ["Si", 0.2548, 0.2433, 0.0795], ["Si", 0.004, 0.499, 0.0782], ["Si", 0.2472, 0.7503, 0.0782], ["Si", 0.5096, 0.9943, 0.078], ["Si", 0.7483, 0.2489, 0.0785], ["Si", 0.4985, 0.5051, 0.0784], ["Si", 0.7509, 0.7462, 0.0771], ["Si", 0.1271, 0.3635, 0.0407], ["Si", 0.3911, 0.1273, 0.0401], ["Si", 0.1281, 0.883, 0.0384], ["Si", 0.3672, 0.6231, 0.0377], ["Si", 0.6313, 0.3857, 0.0399], ["Si", 0.866, 0.1175, 0.0381], ["Si", 0.626, 0.8645, 0.0347], ["Si", 0.8824, 0.6258, 0.0371], ["Si", 0.9826, 0.2582, 0.0022], ["Si", 0.283, 0.9884, 0.0018], ["Si", 0.9882, 0.7739, 0.999], ["Si", 0.2659, 0.4653, 0.0007], ["Si", 0.4935, 0.2796, 0.0012], ["Si", 0.7657, 0.9727, 0.9943], ["Si", 0.4749, 0.7586, 0.996], ["Si", 0.7785, 0.4801, 0.9982], ["La", 0.435, 0.8584, 0.4796], ["O", 0.5486, 0.0072, 0.4318], ["O", 0.5516, 0.9772, 0.8805], ["La", 0.0963, 0.7924, 0.8441], ["O", 0.1454, 0.3335, 0.8293], ["La", 0.4508, 0.8054, 0.8501], ["La", 0.7973, 0.239, 0.9273], ["O", 0.6558, 0.7799, 0.8276], ["Ba", 0.5507, 0.4806, 0.7454], ["O", 0.58, 0.0564, 0.7249], ["O", 0.5571, 0.2418, 0.9602], ["O", 0.0599, 0.9821, 0.8165], ["Ba", 0.0558, 0.9802, 0.9315], ["O", 0.7813, 0.4964, 0.7718], ["Ba", 0.3315, 0.6378, 0.5641], ["O", 0.4816, 0.4527, 0.4307], ["Ba", 0.5411, 0.4606, 0.9161], ["O", 0.3932, 0.5869, 0.8748], ["La", 0.9408, 0.5806, 0.9149], ["O", 0.0148, 0.2656, 0.6032], ["La", 0.2581, 0.5319, 0.682], ["O", 0.2822, 0.736, 0.8137], ["O", 0.725, 0.3198, 0.5973], ["O", 0.5148, 0.7668, 0.5936], ["O", 0.2214, 0.7401, 0.4387], ["O", 0.2528, 0.0601, 0.9616], ["O", 0.693, 0.0148, 0.589], ["La", 0.518, 0.7546, 0.6655], ["O", 0.5578, 0.3671, 0.502], ["O", 0.6255, 0.6241, 0.4088], ["O", 0.0075, 0.9664, 0.6807], ["O", 0.3141, 0.439, 0.6139], ["O", 0.2844, 0.7468, 0.6795], ["La", 0.443, 0.9744, 0.5817], ["Ba", 0.2647, 0.5201, 0.458], ["La", 0.7256, 0.7932, 0.5676], ["O", 0.2936, 0.5451, 0.7496], ["O", 0.8947, 0.7466, 0.8733], ["O", 0.3793, 0.875, 0.4041], ["Ba", 0.8908, 0.7524, 0.6804], ["O", 0.4503, 0.1979, 0.5923], ["La", 0.8275, 0.6648, 0.8044], ["O", 0.1314, 0.5958, 0.8848], ["O", 0.4928, 0.6932, 0.9543], ["O", 0.4949, 0.5402, 0.6738], ["La", 0.4542, 0.0695, 0.9298], ["La", 0.6455, 0.9047, 0.7648], ["O", 0.7145, 0.0221, 0.9532], ["Ba", 0.1612, 0.3219, 0.9083], ["La", 0.618, 0.5649, 0.4843], ["La", 0.3251, 0.7883, 0.752], ["O", 0.0579, 0.4781, 0.6865], ["O", 0.3229, 0.8721, 0.5337], ["Ba", 0.0008, 0.2472, 0.6783], ["Ba", 0.2451, 0.1225, 0.8178], ["O", 0.2521, 0.8582, 0.8904], ["O", 0.1076, 0.6824, 0.5301], ["La", 0.4993, 0.2265, 0.4533], ["La", 0.0019, 0.9905, 0.7517], ["O", 0.3822, 0.3751, 0.9864], ["Ba", 0.0119, 0.4368, 0.7583], ["La", 0.7586, 0.9281, 0.8727], ["O", 0.6278, 0.8216, 0.5016], ["La", 0.2146, 0.9603, 0.666], ["La", 0.2446, 0.5201, 0.8235], ["La", 0.6404, 0.062, 0.6609], ["O", 0.9464, 0.9988, 0.4378], ["O", 0.8804, 0.3676, 0.9899], ["La", 0.6166, 0.2215, 0.547], ["O", 0.7985, 0.5999, 0.5221], ["O", 0.2017, 0.499, 0.9598], ["O", 0.4309, 0.6392, 0.4967], ["O", 0.5098, 0.0828, 0.5054], ["O", 0.8929, 0.0885, 0.8898], ["O", 0.0528, 0.7319, 0.9585], ["Ba", 0.8986, 0.2275, 0.8289], ["O", 0.2282, 0.1891, 0.6658], ["O", 0.5376, 0.2637, 0.6818], ["O", 0.2355, 0.9903, 0.7353], ["O", 0.9287, 0.3815, 0.8964], ["O", 0.0436, 0.6204, 0.8046], ["O", 0.7271, 0.0497, 0.817], ["O", 0.8081, 0.156, 0.5152], ["O", 0.7438, 0.5168, 0.954], ["O", 0.5224, 0.741, 0.7371], ["O", 0.792, 0.7728, 0.4367], ["O", 0.8767, 0.3633, 0.4087], ["La", 0.403, 0.1579, 0.7242], ["O", 0.023, 0.521, 0.4405], ["La", 0.5284, 0.383, 0.6309], ["La", 0.2327, 0.2379, 0.6011], ["O", 0.4461, 0.9468, 0.7982], ["O", 0.7114, 0.2059, 0.4328], ["O", 0.8533, 0.821, 0.7573], ["O", 0.6655, 0.2762, 0.8757], ["O", 0.3775, 0.8765, 0.985], ["La", 0.5494, 0.1598, 0.8332], ["Ba", 0.8987, 0.486, 0.5858], ["Ba", 0.0016, 0.2139, 0.4727], ["O", 0.4518, 0.9702, 0.651], ["O", 0.9699, 0.1923, 0.7527], ["O", 0.8824, 0.8761, 0.9835], ["O", 0.8214, 0.6806, 0.6128], ["O", 0.2239, 0.9981, 0.5983], ["O", 0.441, 0.2594, 0.7802], ["La", 0.1204, 0.9071, 0.5451], ["O", 0.8956, 0.8786, 0.5245], ["O", 0.018, 0.2022, 0.9603], ["La", 0.7514, 0.9767, 0.4744], ["O", 0.119, 0.1254, 0.4063], ["La", 0.9524, 0.6929, 0.487], ["La", 0.8963, 0.1204, 0.5731], ["La", 0.2728, 0.6825, 0.9276], ["O", 0.6937, 0.8686, 0.6768], ["O", 0.277, 0.2725, 0.438], ["O", 0.0723, 0.1088, 0.5337], ["O", 0.3764, 0.1846, 0.8816]]}, "structure_after_r2scan": {"lattice_angstrom": [[10.88, 0.0, 0.0], [0.0, 10.88, 0.0], [0.0, 0.0, 34.458]], "sites_fractional": [["Si", 0.0111, 0.0272, 0.3993], ["Si", 0.2295, 0.2294, 0.3967], ["Si", 0.9735, 0.4804, 0.3983], ["Si", 0.2687, 0.7785, 0.3938], ["Si", 0.4906, 0.9787, 0.3886], ["Si", 0.7658, 0.2677, 0.3934], ["Si", 0.5263, 0.5234, 0.3918], ["Si", 0.7355, 0.7316, 0.3958], ["Si", 0.1238, 0.3769, 0.3584], ["Si", 0.3744, 0.1282, 0.3557], ["Si", 0.1176, 0.8811, 0.3585], ["Si", 0.3738, 0.6283, 0.3558], ["Si", 0.6282, 0.3785, 0.3538], ["Si", 0.8758, 0.1267, 0.3556], ["Si", 0.6323, 0.8693, 0.3531], ["Si", 0.8752, 0.6231, 0.3568], ["Si", 0.0016, 0.2519, 0.3162], ["Si", 0.2473, 0.9999, 0.3165], ["Si", 0.0, 0.751, 0.3174], ["Si", 0.2493, 0.4994, 0.317], ["Si", 0.4998, 0.2519, 0.3159], ["Si", 0.7531, 0.0013, 0.3156], ["Si", 0.5002, 0.7488, 0.3149], ["Si", 0.7536, 0.502, 0.3149], ["Si", 0.125, 0.125, 0.2763], ["Si", 0.375, 0.375, 0.2763], ["Si", 0.125, 0.625, 0.2763], ["Si", 0.375, 0.875, 0.2763], ["Si", 0.625, 0.125, 0.2763], ["Si", 0.875, 0.375, 0.2763], ["Si", 0.625, 0.625, 0.2763], ["Si", 0.875, 0.875, 0.2763], ["Si", 0.0, 0.0, 0.2368], ["Si", 0.25, 0.25, 0.2368], ["Si", 0.0, 0.5, 0.2368], ["Si", 0.25, 0.75, 0.2368], ["Si", 0.5, 0.0, 0.2368], ["Si", 0.75, 0.25, 0.2368], ["Si", 0.5, 0.5, 0.2368], ["Si", 0.75, 0.75, 0.2368], ["Si", 0.125, 0.375, 0.1973], ["Si", 0.375, 0.125, 0.1973], ["Si", 0.125, 0.875, 0.1973], ["Si", 0.375, 0.625, 0.1973], ["Si", 0.625, 0.375, 0.1973], ["Si", 0.875, 0.125, 0.1973], ["Si", 0.625, 0.875, 0.1973], ["Si", 0.875, 0.625, 0.1973], ["Si", 0.0, 0.25, 0.1579], ["Si", 0.25, 0.0, 0.1579], ["Si", 0.0, 0.75, 0.1579], ["Si", 0.25, 0.5, 0.1579], ["Si", 0.5, 0.25, 0.1579], ["Si", 0.75, 0.0, 0.1579], ["Si", 0.5, 0.75, 0.1579], ["Si", 0.75, 0.5, 0.1579], ["Si", 0.125, 0.125, 0.1184], ["Si", 0.375, 0.375, 0.1184], ["Si", 0.125, 0.625, 0.1184], ["Si", 0.375, 0.875, 0.1184], ["Si", 0.625, 0.125, 0.1184], ["Si", 0.875, 0.375, 0.1184], ["Si", 0.625, 0.625, 0.1184], ["Si", 0.875, 0.875, 0.1184], ["Si", 0.9993, 0.0024, 0.0796], ["Si", 0.2505, 0.247, 0.0787], ["Si", 0.0019, 0.4999, 0.0782], ["Si", 0.2487, 0.7482, 0.0795], ["Si", 0.5056, 0.9965, 0.0778], ["Si", 0.7482, 0.25, 0.0791], ["Si", 0.4987, 0.5026, 0.0787], ["Si", 0.7474, 0.7503, 0.0769], ["Si", 0.124, 0.3693, 0.0388], ["Si", 0.3809, 0.1241, 0.0398], ["Si", 0.1247, 0.8762, 0.0413], ["Si", 0.369, 0.6235, 0.039], ["Si", 0.625, 0.378, 0.0398], ["Si", 0.871, 0.1222, 0.04], ["Si", 0.6218, 0.8707, 0.0338], ["Si", 0.876, 0.6245, 0.0381], ["Si", 0.9742, 0.2666, 0.001], ["Si", 0.2675, 0.9831, 0.003], ["Si", 0.9857, 0.7712, 0.0013], ["Si", 0.2697, 0.4713, 0.0003], ["Si", 0.4871, 0.2689, 0.0003], ["Si", 0.7715, 0.9824, 0.9973], ["Si", 0.4673, 0.7618, 0.9964], ["Si", 0.7654, 0.4829, 0.9993], ["La", 0.4338, 0.8494, 0.4753], ["O", 0.5466, 0.0119, 0.431], ["O", 0.5356, 0.004, 0.8769], ["La", 0.081, 0.8171, 0.8433], ["O", 0.106, 0.3682, 0.828], ["La", 0.4323, 0.8352, 0.8432], ["La", 0.7677, 0.2573, 0.9243], ["O", 0.6366, 0.8103, 0.8207], ["Ba", 0.4946, 0.4897, 0.7382], ["O", 0.556, 0.0967, 0.7236], ["O", 0.537, 0.227, 0.958], ["O", 0.0233, 0.9915, 0.8139], ["Ba", 0.0091, 0.0004, 0.9318], ["O", 0.7689, 0.5046, 0.7746], ["Ba", 0.2977, 0.6615, 0.5624], ["O", 0.4821, 0.4578, 0.4316], ["Ba", 0.5096, 0.4721, 0.9169], ["O", 0.3698, 0.6088, 0.8739], ["La", 0.908, 0.6119, 0.9133], ["O", 0.9689, 0.2626, 0.6005], ["La", 0.2108, 0.5516, 0.6706], ["O", 0.2636, 0.7559, 0.8098], ["O", 0.6695, 0.3401, 0.6065], ["O", 0.4868, 0.7907, 0.5899], ["O", 0.2363, 0.7423, 0.4378], ["O", 0.2186, 0.0474, 0.9638], ["O", 0.6759, 0.0293, 0.5892], ["La", 0.4878, 0.7749, 0.6611], ["O", 0.5587, 0.3662, 0.503], ["O", 0.6257, 0.6296, 0.4096], ["O", 0.9673, 0.9978, 0.6753], ["O", 0.2607, 0.4537, 0.6054], ["O", 0.2434, 0.7633, 0.6714], ["La", 0.4125, 0.9935, 0.5768], ["Ba", 0.2584, 0.5205, 0.4571], ["La", 0.6954, 0.802, 0.5675], ["O", 0.2434, 0.563, 0.7398], ["O", 0.8757, 0.7792, 0.871], ["O", 0.3816, 0.8794, 0.4012], ["Ba", 0.8548, 0.7827, 0.6783], ["O", 0.4176, 0.2109, 0.5865], ["La", 0.8075, 0.6857, 0.8005], ["O", 0.1065, 0.6181, 0.8848], ["O", 0.4794, 0.6952, 0.9548], ["O", 0.4439, 0.5637, 0.6678], ["La", 0.3985, 0.0767, 0.9214], ["La", 0.6139, 0.9252, 0.7568], ["O", 0.7524, 0.0421, 0.9551], ["Ba", 0.1246, 0.3521, 0.9055], ["La", 0.6071, 0.5636, 0.4865], ["La", 0.2749, 0.7883, 0.7444], ["O", 0.0069, 0.5013, 0.6758], ["O", 0.3146, 0.8922, 0.5249], ["Ba", 0.967, 0.2544, 0.675], ["Ba", 0.195, 0.1586, 0.8137], ["O", 0.2545, 0.8872, 0.8884], ["O", 0.0965, 0.7102, 0.5244], ["La", 0.4998, 0.2289, 0.4552], ["La", 0.9734, 0.0136, 0.7492], ["O", 0.3826, 0.3746, 0.9891], ["Ba", 0.0012, 0.4649, 0.7522], ["La", 0.7464, 0.9659, 0.8606], ["O", 0.6253, 0.8139, 0.4987], ["La", 0.1767, 0.9772, 0.6586], ["La", 0.217, 0.5442, 0.8246], ["La", 0.6002, 0.0905, 0.6588], ["O", 0.9517, 0.0061, 0.4421], ["O", 0.8668, 0.3712, 0.991], ["La", 0.6127, 0.2268, 0.5508], ["O", 0.7841, 0.598, 0.5271], ["O", 0.2215, 0.509, 0.9576], ["O", 0.4194, 0.6371, 0.4987], ["O", 0.5196, 0.0858, 0.5061], ["O", 0.8732, 0.1284, 0.8835], ["O", 0.043, 0.7345, 0.9593], ["Ba", 0.8521, 0.2893, 0.824], ["O", 0.1844, 0.1976, 0.6564], ["O", 0.4705, 0.2913, 0.6827], ["O", 0.1934, 0.9941, 0.7294], ["O", 0.8948, 0.4165, 0.8953], ["O", 0.0248, 0.6522, 0.8016], ["O", 0.7011, 0.0865, 0.8083], ["O", 0.7992, 0.1579, 0.5175], ["O", 0.7231, 0.5217, 0.956], ["O", 0.4768, 0.7627, 0.7335], ["O", 0.7951, 0.7822, 0.4354], ["O", 0.8702, 0.3711, 0.4074], ["La", 0.3636, 0.1656, 0.725], ["O", 0.0134, 0.5237, 0.4418], ["La", 0.4715, 0.3953, 0.6277], ["La", 0.1876, 0.2482, 0.5913], ["O", 0.4216, 0.9969, 0.7961], ["O", 0.7159, 0.2101, 0.4338], ["O", 0.824, 0.8405, 0.7529], ["O", 0.6335, 0.2993, 0.8732], ["O", 0.3649, 0.8749, 0.9862], ["La", 0.5155, 0.1811, 0.8273], ["Ba", 0.8516, 0.4882, 0.5993], ["Ba", 0.9703, 0.2438, 0.4735], ["O", 0.4158, 0.9893, 0.6484], ["O", 0.9765, 0.2193, 0.7525], ["O", 0.8805, 0.8759, 0.9894], ["O", 0.7576, 0.6934, 0.6177], ["O", 0.1842, 0.997, 0.5885], ["O", 0.3927, 0.2889, 0.7779], ["La", 0.1135, 0.9376, 0.5261], ["O", 0.8817, 0.8957, 0.5268], ["O", 0.0056, 0.219, 0.9579], ["La", 0.7431, 0.9853, 0.4748], ["O", 0.12, 0.1309, 0.409], ["La", 0.9284, 0.6918, 0.4897], ["La", 0.8915, 0.0928, 0.5723], ["La", 0.2591, 0.7037, 0.926], ["O", 0.6536, 0.8993, 0.6804], ["O", 0.2834, 0.2771, 0.4379], ["O", 0.0733, 0.148, 0.5307], ["O", 0.3275, 0.2038, 0.8776]]}, "definitions": "The barrier for holes is the channel's valence edge less the insulator's, and that for electrons is the insulator's conduction edge less the channel's. By our own rule, the glass's valence edge passes over one filled level for every 20 anions, which in oxides usually puts it 0.2 to 0.7 eV under the highest, and with nitrogen can put it further. Its conduction edge passes over up to as many empty levels that are spread over fewer than ten atoms.", "run_times": ["r²SCAN and HSE06 on the channel's crystal in our DFT code (8 atoms): 26 s on 16 vCPUs (Intel Xeon).", "melt, quench and vibrations of the glass with PET-MAD, 6 runs (94 atoms): 910 to 2,899 s each on 4 vCPUs (AMD EPYC, Intel Xeon).", "r²SCAN relaxation of the glass in our DFT code, 6 runs (94 atoms): 314 to 965 s each on 16 vCPUs (AMD EPYC, Intel Xeon).", "levels of the glass in our DFT code, once with HSE06 and twice with dielectric-dependent PBE0, 6 runs (94 atoms): 373 to 571 s each on 16 vCPUs (AMD EPYC, Intel Xeon).", "melt and quench of the insulator on the channel with PET-MAD, 10 runs (205 atoms): 444 to 1,368 s each on 16 vCPUs (AMD EPYC, Intel Xeon).", "r²SCAN relaxation of the stack in our DFT code, 10 runs (205 atoms): 143 to 849 s each on 16 vCPUs (AMD EPYC, Intel Xeon)."]}